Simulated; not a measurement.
{"formula": "C13H14Cl2N2O2RuS", "space_group": "P-1", "property": "refractive index and optical absorption", "method": {"name": "r²SCAN+rVV10 by independent particles, moved to HSE06's gap, without excitons, local fields, phonons or spin–orbit coupling", "program": "dft", "known_error": "In our tests on three crystals of molecules or rare-gas atoms the refractive index was 6 to 9% too high, partly because their relaxed cells are denser than the measured ones."}, "notes": ["If this gap lies between the filled and the empty d levels of Ru, excitations within that shell can absorb light far below it.", "The onsets rest on HSE06's gap, which is too narrow in such crystals, and leave out excitons, which lower a real edge and so take back much of that error, or reverse it. In our two tests, that gap lay 0.3 and 0.4 eV above the measured edge of absorption.", "Coordinates of k are in the reciprocal axes of the conventional cell.", "The remaining notes are on the crystal's structure and ground state.", "In a crystal of molecules, the gap in r²SCAN+rVV10 was typically 35 to 45% narrower than by G₀W₀ in our tests."], "values": {"refractive_index_at_long_wavelengths": 1.89, "electronic_permittivity": 3.56, "refractive_index_at_589_nm": 1.95, "refractive_index_at_589_nm_by_polarisation": {"at 20° from c": 1.88, "at 25° from a": 1.95, "nearly perpendicular to the ac plane": 2.03}, "birefringence_at_long_wavelengths": 0.127, "birefringence_at_589_nm": 0.152, "abbe_number": 17, "onset_of_direct_absorption_at_1_per_μm_eV": 3.49, "onset_above_band_gap_eV": 0.18, "onset_of_direct_absorption_at_10_per_μm_eV": 3.96, "direct_absorption_at_589_nm_per_μm": 0, "efficiency_of_an_ideal_solar_cell_0.5_μm_thick_by_direct_absorption_percent": 0.8}, "structure": {"cell": {"a": 8.443, "b": 8.888, "c": 11.766, "alpha": 98.97, "beta": 95.79, "gamma": 114.81}, "sites": [["N", "2i", 0.0216, 0.2384, 0.2372], ["N", "2i", 0.318, 0.8427, 0.8836], ["H", "2i", -0.0249, 0.8598, 0.3774], ["H", "2i", 0.0092, 0.6848, 0.4138], ["H", "2i", 0.0489, 0.4703, 0.3212], ["H", "2i", 0.0552, 0.4204, 0.9822], ["H", "2i", 0.1209, 0.7925, 0.3075], ["H", "2i", 0.1643, 0.8802, 0.0838], ["H", "2i", 0.174, 0.1542, 0.4464], ["H", "2i", 0.3366, 0.1385, 0.147], ["H", "2i", 0.3721, 0.62, 0.3151], ["H", "2i", 0.3653, 0.5096, 0.9546], ["H", "2i", 0.3713, 0.1569, 0.3964], ["H", "2i", 0.3825, 0.2401, 0.5461], ["H", "2i", 0.4605, 0.2967, 0.8665], ["H", "2i", 0.5202, 0.4457, 0.2306], ["Ru", "2i", 0.2469, 0.8912, 0.7592], ["C", "2i", 0.0272, 0.8425, 0.0928], ["C", "2i", 0.0258, 0.0371, 0.8564], ["C", "2i", 0.0692, 0.8062, 0.3877], ["C", "2i", 0.0962, 0.1419, 0.1873], ["C", "2i", 0.0953, 0.3268, 0.9424], ["C", "2i", 0.1194, 0.4047, 0.2819], ["C", "2i", 0.2031, 0.0866, 0.8425], ["C", "2i", 0.2768, 0.2164, 0.1839], ["C", "2i", 0.2702, 0.3768, 0.9273], ["C", "2i", 0.2988, 0.4847, 0.2796], ["C", "2i", 0.2977, 0.1449, 0.4682], ["C", "2i", 0.3241, 0.2571, 0.878], ["C", "2i", 0.3789, 0.3883, 0.2306], ["O", "2i", 0.159, 0.9479, 0.6093], ["O", "2i", 0.3746, 0.807, 0.9634], ["S", "2i", 0.2531, 0.9435, 0.5018], ["Cl", "2i", 0.2557, 0.6484, 0.6237], ["Cl", "2i", 0.4575, 0.9282, 0.2602]], "relaxed_in": "r²SCAN+rVV10", "starting_structure": "a measured one from the Crystallography Open Database"}, "ground_state": {"method": "r²SCAN+rVV10", "program": "dft", "energy_above_hull_meV_per_atom": 301, "magnetic_order": "none"}, "notes_on_the_results": {"notes": ["Every transition is moved up by 1.13 eV, which makes the least direct gap 3.33 eV, as in HSE06. That is also its band gap, to within 0.02 eV.", "The transition across r²SCAN+rVV10's least direct gap, at the zone-boundary point k = (0.5, 0, −0.5), is forbidden or nearly so: its Kane energy 2|p|²/m is under 0.01 eV. The first transition at that point whose mean Kane energy is 1 eV or more lies 1.40 eV higher.", "Some polarisation reaches 1 per μm at 3.44 eV, and at 3.95 eV all of them do, a spread of 0.51 eV. The first polarisation lies at 46° from c and the last at 26° from c, 71° apart. In between, the strongest absorption falls back to 0.09 per μm, at 3.66 eV.", "Up to 10 eV, the mean ε₂, smoothed by 0.1 eV, has peaks of 4.1 at 4.7 eV and 4.6 at 6.9 eV."]}, "run_times": {"this_property": ["HSE06 single point with band energies (70 atoms, 12 k-points, bands at 7 k-points): 67 s on 32 vCPUs (Intel Xeon).", "r²SCAN+rVV10 single point with independent-particle optics (70 atoms, 24 k-points, 12-point k-mesh for the optics, 314 bands, k·p interpolation between the k-points): 33 s on 16 vCPUs (AMD EPYC).", "r²SCAN+rVV10 single point with independent-particle optics (70 atoms, 24 k-points, 1 k-point for the optics, 103 empty bands): 40 s on 16 vCPUs (AMD EPYC).", "Together these used 55 vCPU-minutes."]}}